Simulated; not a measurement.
{"formula": "La4AlSi3", "space_group": "Pmm2", "property": "plasma frequency and Fermi velocity", "method": {"name": "r²SCAN", "program": "The DFT code and BoltzTraP2 26.3.1", "known_error": "In our tests on 28 metals, its plasma frequencies missed the measured ones by 13% in the median and were mostly too high, most of all in the magnets Fe and FeSn, at 1.7 and 2.6 times the measured."}, "notes": ["BoltzTraP2 interpolated the bands from 168 irreducible k-points. The sums over the Fermi surface are at 300 K, without spin–orbit coupling. The plasma frequency is Drude's, unscreened. All electrons are taken to have one mean free path λ, which isn't calculated. Correlations that make electrons heavier are left out.", "These are the figures of the magnetic order that is given, and can change much with that order.", "The remaining notes are on the crystal's structure and ground state.", "r²SCAN can give a metal moments that are too large, or that the real one lacks, and can choose the wrong order."], "values": {"plasma_frequency_eV": 2.55, "rms_fermi_velocity_1e5_m_per_s": 3.46, "resistivity_times_mean_free_path_1e-16_ohm_m2": 27.9, "lowest_plasma_frequency_eV": 1.55, "highest_plasma_frequency_eV": 3.74, "resistivity_times_mean_free_path_along_best_axis_1e-16_ohm_m2": 13.9, "resistivity_times_mean_free_path_along_worst_axis_1e-16_ohm_m2": 61.9, "spin_polarisation_of_current_percent": -2}, "structure": {"cell": {"a": 4.084, "b": 4.577, "c": 11.503}, "sites": [["La", "1a", 0, 0, 0], ["La", "1b", 0, 0.5, 0.4922], ["La", "1c", 0.5, 0, 0.2798], ["La", "1d", 0.5, 0.5, 0.784], ["Al", "1a", 0, 0, 0.701], ["Si", "1b", 0, 0.5, 0.2043], ["Si", "1c", 0.5, 0, 0.5684], ["Si", "1d", 0.5, 0.5, 0.0756]], "relaxed_in": "r²SCAN", "starting_structure": "a calculated one from the Alexandria database"}, "ground_state": {"method": "r²SCAN", "program": "dft", "energy_above_hull_meV_per_atom": 17, "magnetic_order": "ferrimagnetic", "kind_of_order_is_decided_in_this_method": false}, "notes_on_the_results": {"notes": ["The plasma frequency is 3.74 eV along a, 1.76 along b and 1.55 along c, with a root mean square of 2.55.", "The resistivity times λ is 13.9 × 10⁻¹⁶ Ω m² along a, 50.8 along b and 61.9 along c, with a harmonic mean of 27.9.", "The mean plasma frequency is 1.78 eV for the majority spin and 1.82 eV for the minority spin, which add in squares. In these sums the two spins have 0.23 and 0.33 states per eV and atom, with root-mean-square velocities of 3.78 and 3.22 × 10⁵ m/s. With one relaxation time, the current's spin polarisation is 2%, in favour of the minority spin."]}, "run_times": {"this_property": ["r²SCAN single point with band energies, 3 runs (8 atoms, 504 k-points, spin-polarised): from 30 s (bands at 72 k-points) to 45 s (bands at 320 k-points) on 16 vCPUs (AMD EPYC), summing to 1.8 min.", "BoltzTraP2, band interpolation and Boltzmann transport, 2 runs (8 atoms, 10 bands): 5 s (72 irreducible k-points) and 5 s (168 irreducible k-points) on 4 vCPUs (AMD EPYC).", "Together these used 30 vCPU-minutes."]}}